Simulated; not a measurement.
{"formula": "BaIr4As12", "space_group": "Im-3", "property": "electric field gradients and quadrupole couplings", "method": {"name": "r²SCAN", "program": "dft", "known_error": "These runs use's own PAW data, which differ from the ground state's."}, "notes": ["The gradients are for atoms at rest. Vzz is the tensor's principal value of largest size. A coupling is the size of eQVzz/h, for the isotope's tabulated quadrupole moment Q (Stone, IAEA, INDC(NDS)-0833, 2021).", "Spin–orbit coupling is left out, which can move the gradients at and beside Ir. In our tests it moved some heavy elements' by next to nothing, and Bi's in Bi₂Se₃ by over half."], "caution": "Some of these results are doubtful; see the notes after them.", "structure": {"cell": {"a": 8.644}, "sites": [["Ba", "2a", 0, 0, 0], ["Ir", "8c", 0.25, 0.25, 0.25], ["As", "24g", 0, 0.1488, 0.3517]], "relaxed_in": "r²SCAN", "starting_structure": "a guess, made by putting other elements into another crystal's structure, and relaxing or resizing it with learned potentials"}, "values": {"sites": {"Ba": {"Vzz_1e21_V_per_m2": 0.0}, "Ir": {"Vzz_1e21_V_per_m2": -1.08, "asymmetry": 0.0, "Vzz_axis": "along ⟨111⟩", "isotope": "191Ir", "quadrupole_coupling_size_MHz": 21.2, "highest_NQR_line_MHz": 10.6}, "As": {"Vzz_1e21_V_per_m2": -11.0, "asymmetry": 0.43, "isotope": "75As", "quadrupole_coupling_size_MHz": 82.5, "highest_NQR_line_MHz": 42.5}}}, "ground_state": {"method": "r²SCAN", "program": "dft", "energy_above_hull_meV_per_atom": 71, "magnetic_order": "none"}, "notes_on_the_results": {"notes": ["Among the atoms of Ir, Vzz lies along 4 different directions.", "By Löwdin's projections in the DFT code, Ir's d orbitals hold 8.01 electrons, and dxy + dx²−y² − (dxz + dyz)/2 − dz² is −0.09, with z along the axis of Vzz. These counts move charge from anions to cations, so they compare only between sites with like neighbours, and to about 0.03 electron. A positive imbalance makes Vzz more positive, but uneven p orbitals, which aren't counted, often outweigh it.", "The gradient at Ir is less sure than the known error says.", "At As, a coarser mesh of k-points may change the gradient by up to a quarter, or by 0.04 × 10²¹ V/m² where it is small.", "The remaining notes are on the crystal's structure and ground state.", "The ground state's Fermi level lies about 0.4 eV above a gap of about 0.3 eV, with 2 electrons between them for every 17 atoms."]}, "run_times": {"this_property": ["r²SCAN single point with electric field gradients (17 atoms, 9×9×9 k-mesh): 1.7 min on 4 vCPUs (Intel Xeon).", "r²SCAN single point with electric field gradients on a coarser k-mesh as a check (17 atoms, 256 k-points): 40 s on 4 vCPUs (Intel Xeon).", "r²SCAN single point (17 atoms, 256 k-points): 33 s on 4 vCPUs (Intel Xeon).", "Together these used 12 vCPU-minutes."]}}